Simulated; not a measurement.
{"formula": "AcCoPuO6", "space_group": "C2", "property": "magnetic ground state among collinear orders", "method": {"name": "r²SCAN+U (U = 2.3 eV on Co)", "program": "dft", "known_error": "On oxides and halides with a U in our tests, it told rightly whether a magnet has a net moment or is an antiferromagnet in 158 of 184, missed measured ordered moments by 0.3 μB on average, and gave an order to 10 of 11 that really have none."}, "notes": ["The moments are spins alone, and a site's is that within a sphere whose radius is about 0.4 of its atom's shortest bond.", "A label such as O3 counts that element's sites, in the structure's order.", "The values with spin–orbit coupling rest on a further run, with no atom moved and the spins started along c. All the others leave it out. A small change in an actinide's spin doesn't show that the coupling matters little.", "The crystal's structure is within 0.1 Å of space group P312.", "A partly filled 5f shell has several states in r²SCAN, and a calculation can end in one that is up to 0.1 eV per atom above the lowest, with another gap and another ranking of the magnetic orders. An order of the 5f electrons can distort a crystal far more here than it really does: in our tests it strained a cubic one by 3.5%.", "The moments on plutonium are the spins alone, without the orbital moment, which opposes the spin and is usually as large or larger. The real moments on plutonium, and their order, may be quite different, or they may vanish.", "r²SCAN puts the filled 5f levels of plutonium too high and the empty ones too low, so the real gap may be much wider than r²SCAN's, as it was by 1.5 to 2 eV in our tests of three dioxides.", "With spin–orbit coupling a gap in r²SCAN+U is usually too narrow, so it needn't be nearer the real one than the gap without."], "caution": "Some of these results are doubtful; see the notes after them.", "values": {"magnetic_order": "antiferromagnetic", "kind_of_order_is_decided_in_this_method": false, "net_moment_μB_per_formula_unit": 0.0, "site_moments_μB": {"Co": [2.6, -2.6], "Pu": [1.17, -1.17], "O3": [0.1, -0.1], "O1": [0.1, -0.1], "O2": [0.1, -0.1]}, "with_spin_orbit": {"sizes_of_spin_moments_μB": {"Co": 2.6, "Pu": 1.08}}, "without_it_on_the_same_k_points": {"sizes_of_spin_moments_μB": {"Co": 2.6, "Pu": 1.17}}, "list_of_orders": [{"order": "the ground state's order (spins opposed in all of the Co–Pu pairs at 3.09 Å and all of the Co–Co pairs at 5.46 Å)", "energy_meV_per_magnetic_atom": -8.1}, {"order": "Co opposed to Pu (spins opposed in all of the Co–Pu pairs at 3.09 Å and none of the Co–Co pairs at 5.46 Å)", "energy_meV_per_magnetic_atom": -7.9}, {"order": "spins opposed in 1/3 of the Co–Pu pairs at 3.09 Å and all of the Co–Co pairs at 5.46 Å", "energy_meV_per_magnetic_atom": -1.6}, {"order": "parallel spins", "energy_meV_per_magnetic_atom": 0}]}, "structure": {"cell": {"a": 5.35, "b": 9.256, "c": 5.461, "beta": 90.12}, "sites": [["Co", "2a", 0, 0, 0], ["Ac", "2b", 0, 0.6676, 0.5], ["Pu", "2a", 0, 0.3334, 0], ["O", "4c", 0.1318, 0.1734, 0.2108], ["O", "4c", 0.1715, 0.4821, 0.2085], ["O", "4c", 0.1916, 0.8464, 0.2073]], "relaxed_in": "r²SCAN+U (U = 2.3 eV on Co)", "starting_structure": "a calculated one from the Alexandria database"}, "ground_state": {"method": "r²SCAN+U", "program": "dft", "energy_above_hull_meV_per_atom": 61}, "notes_on_the_results": {"notes": ["By their coarse meshes of k-points, the list's energies can be several meV off.", "The crystal's relaxation began in space group P312 with 9 atoms in the primitive cell, and didn't keep that symmetry.", "The magnetic order is undecided, since the lowest states are too close to rank with confidence. One of them has a net moment of 2.0 μB per formula unit, and the values are for another. Spins are opposed in all of the Co–Pu pairs at 3.09 Å.", "This is the lowest state found from 17 collinear starts. The list's distances and energies, per Co or Pu atom, are from rougher runs with fewer k-points, on one structure close to the final one. With the two compared states relaxed and with the full k-points, this state lies 8.0 meV per Co or Pu atom below parallel spins. The list leaves out further states.", "The electrons with a U may settle in several states, and this is the lowest that a search found in this cell. The orbitals with a U have less symmetry than the starting structure, and the atoms were free to follow."]}}